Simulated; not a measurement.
{"formula": "MnInBrCl2", "space_group": "P2_1/m", "property": "magnetic ordering temperature, exchange couplings and magnons", "method": {"name": "r²SCAN+U+rVV10 (U = 1.7 eV on Mn) fit to collinear orders' energies, with a classical Monte Carlo", "program": "The DFT code and UppASD 6.0.2", "known_error": "On oxides and fluorides with a U it was mostly too low, and came within a quarter of the measured ordering temperature for 7 of 9 in our first test but only 1 of 11 in a second, where it gave 0.1 to 2 times the measured one, and it was far too high for a ferromagnetic iodide."}, "notes": ["The couplings are from the energies of collinear orders, with the relaxed crystal held. 14 runs were made, in cells of up to 20 atoms. The k-meshes have 18 to 36 points.", "The Curie–Weiss temperature is much rougher than an ordering temperature, and can have the wrong sign where couplings compete.", "A coupling's neighbours are the number of such pairs that an atom of its first site has, on average.", "With the same couplings, quantum spins S would have mean-field and Curie–Weiss temperatures (S + 1)/S times as large as these classical ones.", "With a U the couplings and magnons may still be too strong. Classical spins order too low, which can hide that in the temperature.", "The remaining notes are on the crystal's structure and ground state.", "In our tests on five chlorides and bromides, the gap in r²SCAN with a U was up to 1.5 eV too narrow.", "r²SCAN+U+rVV10 can choose the wrong magnetic order, or give one to a crystal that really has none."], "caution": "Some of these results are doubtful; see the notes after them.", "structure": {"cell": {"a": 7.991, "b": 5.1, "c": 7.369, "beta": 108.1}, "sites": [["Mn", "2e", 0.048, 0.25, 0.2048], ["In", "2e", 0.4557, 0.25, 0.7714], ["Br", "2e", 0.7997, 0.25, 0.3416], ["Cl", "2e", 0.3571, 0.25, 0.3577], ["Cl", "2e", 0.9627, 0.25, 0.8532]], "relaxed_in": "r²SCAN+U+rVV10 (U = 1.7 eV on Mn)", "starting_structure": "a calculated one from the Alexandria database"}, "values": {"neel_temperature_K": 8.0, "mean_field_temperature_K": 64, "curie_weiss_temperature_K": -66, "model_keeps_the_order": true, "magnon_bandwidth_meV": 6.7, "mean_spins_with_what_they_induce_μB": {"Mn": 5.0}, "chief_couplings": [{"pair": "Mn–Mn", "distance_Å": 5.1, "neighbours": 2, "spins": "opposed", "J_meV": -8.1}, {"pair": "Mn–Mn", "distance_Å": 5.3, "neighbours": 2, "spins": "half opposed", "J_meV": -0.35}, {"pair": "Mn–Mn", "distance_Å": 7.37, "neighbours": 2, "spins": "opposed", "J_meV": -0.13}]}, "ground_state": {"method": "r²SCAN+U+rVV10", "program": "dft", "energy_above_hull_meV_per_atom": 71, "magnetic_order": "antiferromagnetic"}, "notes_on_the_results": {"notes": ["They are fitted to E = −Σ J e·e over pairs of unit vectors, so a positive J favours parallel spins. There are 5 couplings, out to 7.6 Å, which take in those of longer bonds. Of the couplings, 2 are too small to tell from none, and taken as none. The fit misses the energies by 0.09 meV per spin, where those energies span 17 meV per spin.", "All of one atom's couplings add up to: Mn +16.5 meV. In such a sum each counts as positive where it favours this order. In the model, parallel spins lie 17 meV per spin above this order, with the structure held.", "In the model this order is stable against every small turn, so no spiral, canting or other order lies lower.", "In one direction its order has next to no stiffness, since its layers or chains are hardly coupled or since couplings cancel, and a lone layer or chain of such spins never quite orders. So the Monte Carlo's figure is only an estimate: the temperature at which the order spreads across the finite sample that was simulated, or across one of its layers. Whether and where the real crystal orders would depend on its anisotropy and on quantum fluctuations, which are left out.", "The magnons are from linear spin-wave theory without anisotropy, and a softer mode lies below the long waves, so no speed is given for them.", "The remaining notes are on the crystal's structure and ground state.", "The crystal's relaxation moved far from the starting structure."]}, "run_times": {"this_property": ["r²SCAN+U+rVV10 single point, 12 runs (20 atoms, spin-polarised): from 10 s (18 k-points) to 20 s (24 k-points) on 16 vCPUs (Intel Xeon), summing to 2.8 min.", "r²SCAN+U+rVV10 single point, 2 runs (10 atoms, 36 k-points, spin-polarised): 22 to 36 s each on 4 vCPUs (Intel Xeon).", "UppASD, classical Heisenberg Monte Carlo temperature scan with the model's ground state and spin waves (4 spins and 12 couplings per cell, supercells of some thousands of spins): 34 s on 16 vCPUs (AMD EPYC).", "Together these used 57 vCPU-minutes."]}}